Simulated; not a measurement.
{"formula": "NaPb2LaS4", "space_group": "I4/mmm", "property": "refractive index and optical absorption", "method": {"name": "r²SCAN with spin–orbit coupling, by independent particles, with the shift that would give HSE06's gap without the coupling, and without excitons, local fields or phonons", "program": "dft", "known_error": "In our tests it missed 15 measured gaps of compounds of Tl, Pb or Bi by 0.4 eV on average, mostly too low, and eight refractive indices were 4% too high."}, "notes": ["Each transition is smeared by 0.1 eV, which limits how well an onset is placed.", "r²SCAN misplaces the f levels of La, so the transitions from or to them are unreliable.", "The remaining notes are on the crystal's structure and ground state.", "Without spin–orbit coupling, the gap in r²SCAN+rVV10 of a compound of Pb, Bi or Po can be far wider than the real one, as it is in PbTe and Bi₂Te₃.", "With spin–orbit coupling a gap in r²SCAN+rVV10 is usually too narrow, so it needn't be nearer the real one than the gap without."], "values": {"refractive_index_at_long_wavelengths": 3.27, "electronic_permittivity": 10.7, "refractive_index_at_589_nm": 3.65, "refractive_index_at_589_nm_by_polarisation": {"across c": 3.61, "along c": 3.73}, "birefringence_at_long_wavelengths": 0.088, "birefringence_at_589_nm": 0.126, "abbe_number": null, "onset_of_direct_absorption_at_1_per_μm_eV": 0.77, "onset_above_band_gap_eV": 0.12, "onset_of_direct_absorption_at_10_per_μm_eV": 1.73, "direct_absorption_at_589_nm_per_μm": 20, "efficiency_of_an_ideal_solar_cell_0.5_μm_thick_by_direct_absorption_percent": 19.4}, "structure": {"cell": {"a": 5.87, "c": 11.856}, "sites": [["Na", "2a", 0, 0, 0], ["Pb", "4d", 0, 0.5, 0.25], ["La", "2b", 0, 0, 0.5], ["S", "4c", 0, 0.5, 0], ["S", "4e", 0, 0, 0.2567]], "relaxed_in": "r²SCAN+rVV10", "starting_structure": "a calculated one from the Alexandria database"}, "ground_state": {"method": "r²SCAN+rVV10", "program": "dft", "energy_above_hull_meV_per_atom": 0, "magnetic_order": "none"}, "notes_on_the_results": {"notes": ["Every transition is moved up by 0.21 eV, which without the coupling would make the least direct gap 1.37 eV, as in HSE06. The coupling narrows r²SCAN's least direct gap by 0.71 eV, to 0.44 eV, which the shift makes 0.65 eV. It narrows r²SCAN's band gap by 0.71 eV, and the same change turns the 1.37 eV in HSE06 into 0.65 eV.", "The polarisations' onsets lie close together: their spread, from where one reaches 1 per μm to where all do, is 0.02 eV.", "Up to 8 eV, the mean ε₂, smoothed by 0.1 eV, has peaks of 13 at 3.3 eV and 7.2 at 6.3 eV.", "Light of 589 nm lies above the direct gap, so the index there is the real part of a complex one, which we haven't tested and which can change fast with the wavelength. The mean index doesn't rise from 656 nm to 486, where it is 3.70 and 3.66, so it has no Abbe number.", "Sunlight (AM1.5G) offers 61.1 mA/cm² above the band gap of 0.65 eV, of which a film 500 nm thick on a mirror, with no reflection at its front, absorbs 55.9. With only the radiative loss of a perfect absorber with that gap, a film's efficiency would be 19.4%.", "Without the coupling, by the same functional and shift, absorption would reach 1 per μm at 1.55 eV, which is 0.18 eV above its band gap of 1.37 eV; the spread between polarisations would be 0.28 eV; at 589 nm the absorption would be 6.2 per μm and the index 3.59; a film's efficiency would be 28.5%."]}, "run_times": {"this_property": ["r²SCAN single point, 2 runs (8 atoms): 5 s (75 k-points) and 7 s (200 k-points) on 4 vCPUs (AMD EPYC).", "r²SCAN single point with band energies, 2 runs (8 atoms, 75 k-points): 7 s (bands at 19 k-points) and 9 s (bands at 50 k-points) on 4 vCPUs.", "HSE06 single point with band energies (8 atoms, 75 k-points, bands at 4 k-points): 14 s on 16 vCPUs (AMD EPYC).", "r²SCAN+SOC single point with band energies (8 atoms, 75 k-points, with a search for the band edges over many further k-points): 7 s on 16 vCPUs (AMD EPYC).", "r²SCAN+SOC ground state and band symmetries (8 atoms, 4×4×4 k-mesh): 19 s on 16 vCPUs (AMD EPYC).", "r²SCAN+SOC single point with independent-particle optics (8 atoms, 147 k-points, 9,408-point k-mesh for the optics, 172 bands): 6.9 min on 16 vCPUs (AMD EPYC).", "r²SCAN single point with independent-particle optics (8 atoms, 147 k-points, 9,408-point k-mesh for the optics, 86 bands): 41 s on 16 vCPUs (AMD EPYC).", "r²SCAN single point with independent-particle optics (8 atoms, 75 k-points, 86 bands, k·p interpolation between the k-points): 30 s on 4 vCPUs (Intel Xeon).", "Together these used 2.3 vCPU-hours."]}}